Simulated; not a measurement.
{"step": "Al(CH3CH(CH2)CH3)3* → Al(CH3CH(CH2)CH3)2* + CH3CH(CH2)CH3*", "covered_by": "Cl*, 6 in the cell, or 3.7 a nm²", "abbreviations": {"CH3CH(CH2)CH3": "isobutyl, C4H9"}, "face": "RuAl(100)", "about": "Part of a network of reactions for the thermal atomic layer deposition of RuAl on itself. The slab was cut from the crystal at rev-vdW-DF2's lattice (a = 2.993 Å), and is 8.8 Å thick, with its lowest 57% of atoms held and Al outermost. In rev-vdW-DF2 it had the lowest surface energy of 8 endings of 5 low-index faces that aren't polar, each in its smallest cell, at chemical potentials midway between those of the film's equilibria with its two neighbouring solids. In rev-vdW-DF2's tests of this slab with Cl, CO and an adatom, a finer k-mesh than the energies' moved an energy of adsorption by up to 0.02 eV (0.9%), a wider cell (where the site was the same) by 0.02 eV (0.9%), and more held layers by 0.02 eV (1.2%), where the percentages are of those energies' mean size.", "method": "Plane-wave PAW DFT in our DFT code. rev-vdW-DF2 made the structures and vibrations, from starts that learned potentials proposed, and r²SCAN+rVV10, optB88-vdW and RPBE are single points on those structures. optB88-vdW is close kin to rev-vdW-DF2, so their agreement shows little. RPBE has no dispersion, so it binds large fragments too weakly, to the slab and to each other. A star marks what is adsorbed. Energies are electronic, with no zero-point energy unless they say so. PET-MAD ran with D3 dispersion. The slab is Al72Ru54, with its lowest 72 atoms held, in a cell of 1.61 nm² by 27.5 Å, with a dipole correction. Its k-mesh is 2×2 shifted for structures and 3×3 for energies, which are extrapolated from a Gaussian smearing of 0.2 eV. Each energy had a search for lower electronic states. rev-vdW-DF2's also tested for a magnet, and the other methods have spin only where it found one. In a bond or a structure the slab's atoms are marked (s) and the layer's (l), and z is from the slab's highest atom under the layer alone. Atoms count as bonded within 1.22 times the sum of their covalent radii plus 0.1 Å, and hollows of different stacking aren't told apart. Wavenumbers are with the slab held still, so by the reduced mass the stretch of a bond to one of its atoms is too low, by up to about half where that atom is much the lighter. The layer is held still too, so the stretch of a heavy atom's bond to one of its light atoms can be several times too low. The layer's copies are spectators, and whatever the equation names is added to them. Every structure has that same count, which stay whole on the slab but are arranged anew, and its energy is taken against the layer alone, as its own search arranged it, which needn't be the lowest way. What is added can squeeze the spectators into the rest of a small cell, which can cost more than on a wide face at this coverage. Only a metal atom that is added, bare or in a complex, may bond to spectators, and not if one of its ligands is their like. Any other bond to one counts as another species, and so as another step. Whether such a layer would form, or last at a process's temperature, isn't tested here. Each reactant and product is at its lowest found, in a cell of its own with the whole layer. But Al(CH3CH(CH2)CH3)3* was sought by landing the free molecule, so a lower form may lie behind a barrier. A path may pass through such a form, and the values still count from the given one.", "the_layer_alone_in_rev-vdW-DF2": {"copies_by_their_bonds": {"Cl to 1 Al": 4, "Cl to 2 Al": 2}}, "search": "The learned potential PET-MAD began 18 scans and 40 guesses with the bonds half made, tried tops in 112 further arrangements of the spectators, and refined the lowest. A further search put DFT's top on the clean face among the spectators. DFT tried only the lowest few paths, and a lower one may exist. Moves between sites, of the spectators too, are taken to be faster than the step.", "known_errors": ["Against 15 barriers of small molecules on Ru, Rh, Ir and NiAl, derived from measurements (three are those of functionals that match molecular beams, one of them RPBE), the mean absolute error was 0.41 eV (46% of the mean size) in rev-vdW-DF2, 0.50 (55%) in r²SCAN+rVV10, 0.35 (39%) in optB88-vdW and 0.16 (18%) in RPBE. On average rev-vdW-DF2 put the 7 from the gas 0.56 eV (77%) too low, the 5 splittings on the surface 0.29 eV (31%) too low and the 3 recombinations 0.28 eV (22%) too high. In rev-vdW-DF2, 29 differences between them of over 0.2 eV (0.87 on average) were 58% off, and 86% had the right sign. So rev-vdW-DF2 missed our pass mark (0.2 eV and 25%, with differences under 50% off and 85% right in sign). RPBE met it. Trends between faces are barely tested. No measured case had a halogen, a precursor or a large ligand, or was on Mo or a silicide.", "In all 26 whole reactions that were checked against tabulated enthalpies (of metal halides, carbonyls and RuO₄), all four methods put the way from the gaseous precursor to the film too far uphill, by a mean 1.6 to 1.9 eV a molecule (47% to 57% of the mean size). Their spread doesn't show this error, and how it's shared among the steps is unknown.", "That check is of clean faces. Among spectators only two values were checked, water's binding among O on Ru and CO's barrier to burning among O on Rh (with 0.44 of a layer, against the measured 0.5), and the mean absolute error was 0.18 eV (20% of the mean size) in rev-vdW-DF2, 0.33 (37%) in r²SCAN+rVV10, 0.18 (21%) in optB88-vdW and 0.27 (30%) in RPBE. These are too few for a pass.", "A lower arrangement may exist. A fragment that is no step's reactant has seldom had such a start.", "Of 161 random states and tops on covered faces, a search twice as long from another seed found one lower by over 0.1 eV for 29 (18%), by 1.12 eV at most, and only a higher one for 25. It found one for 1 of the 2 that had none.", "In 14 random cases with no spin in the narrower cells, VASP's r²SCAN+rVV10 gave the saddles' heights over their two ends within 0.008 eV of this program's on average (1.0% of their mean size), and 0.04 eV at worst."], "outcome": "The top is a saddle that was converged on DFT's forces, with a negative curvature along its mode. DFT relaxations from its two sides gave the structures before and after it. Those could stop at 0.05 eV/Å, so either may be a shelf and no true minimum.", "top_above_the_reactants_eV": {"covered": {"rev-vdW-DF2": 0.7, "r²SCAN+rVV10": 0.84, "optB88-vdW": 0.69, "RPBE": 0.51, "range": "0.33 eV, 48% of their mean size (0.15 eV without RPBE)"}, "clean": {"rev-vdW-DF2": 0.71, "r²SCAN+rVV10": 1.01, "optB88-vdW": 0.62, "RPBE": 0.34}}, "top_above_the_free_molecule_eV": {"covered": {"rev-vdW-DF2": -1.32, "r²SCAN+rVV10": -1.44, "optB88-vdW": -1.51, "RPBE": 1.28, "range": "2.79 eV, 201% of their mean size (0.19 eV without RPBE)", "signs": "differ, but only by RPBE's"}, "clean": {"rev-vdW-DF2": -0.97, "r²SCAN+rVV10": -0.82, "optB88-vdW": -1.16, "RPBE": 0.55}}, "rise_of_the_top_from_the_clean_face_eV": {"rev-vdW-DF2": -0.34, "r²SCAN+rVV10": -0.62, "optB88-vdW": -0.35, "RPBE": 0.74, "range": "1.36 eV, 265% of their mean size (0.28 eV without RPBE)", "signs": "differ, but only by RPBE's"}, "entrance": "PET-MAD pressed the molecule through the layer onto the slab and lifted it off in several ways, and DFT relaxed only the highest point of the lowest one or two, with the height of its centre held and springs that keep its bonds from stretching far, which can raise it. A point whose layer then moved by over 0.8 Å is passed over, so the easiest way in may be lower. It lay 2.2 Å from the slab, and at -0.81 eV against the free molecule in rev-vdW-DF2. So no clear barrier over the gas was seen, but the potential may hide one further in. The layer moved by up to 0.3 Å in that relaxation, so a point further in may lie higher.", "rates": {"about": "By transition-state theory, at kT/h over the highest in free energy of the top and the two sides, with no tunnelling, diffusion or count of equivalent paths. Where two fragments meet, a constant is per site, and is to be multiplied by both coverages. The adsorbate's atoms vibrate harmonically on a rigid slab, with imaginary modes and those under 50 cm⁻¹ raised to that, which understates the entropy of what is loosely bound. They leave out the layer's own vibrations and the entropy of its arrangements. The products apart have no energy here, so no rise to them is counted.", "°C": [200, 300, 400], "forward": {"rev-vdW-DF2_zero_point_change_to_the_top_eV": -0.02, "rev-vdW-DF2_prefactor_over_the_top_at_300_°C_per_s": "1.2e+13", "log10_rate_constant_per_s": {"rev-vdW-DF2": [5.8, 7.1, 8.0], "r²SCAN+rVV10": [4.4, 5.9, 7.0], "optB88-vdW": [5.9, 7.2, 8.1], "RPBE": [7.8, 8.8, 9.5], "range": [3.4, 2.9, 2.5], "range_without_RPBE": [1.5, 1.3, 1.1]}}, "from_the_gas": {"about": "Of an ideal gas that is trapped at every collision, and then either leaves or takes this step, on 15 sites a nm². It assumes a free way to where the path begins, which may be a ready hole in the layer, so the real chance may be orders of magnitude lower.", "collisions_per_site_and_s_at_10_Pa": [5700.0, 5200.0, 4800.0], "log10_chance_per_collision_if_the_way_in_is_free": {"rev-vdW-DF2": [0.0, 0.0, 0.0], "r²SCAN+rVV10": [0.0, 0.0, 0.0], "optB88-vdW": [0.0, 0.0, 0.0], "RPBE": [-21.8, -19.3, -17.5], "range": [21.8, 19.3, 17.5], "range_without_RPBE": [0.0, 0.0, 0.0]}}}, "in_rev-vdW-DF2": {"apart": {"Al(CH3CH(CH2)CH3)3*": "Al to 4 Al and 1 Ru; C to 1 Al (×2); H to 1 Al"}, "along_the_path": {"before": {"eV_against_the_top_on_the_structures_mesh": -0.61, "parting_Al1–C28_Å": 2.27, "bonded": "Al to 4 Al and 1 Ru; C to 1 Al (×2)"}, "top": {"eV_against_the_top_on_the_structures_mesh": 0.0, "parting_Al1–C28_Å": 3.79, "bonded": "Al to 2 Al and 2 Ru; C to 1 Al; H to 1 Al"}, "after": {"eV_against_the_top_on_the_structures_mesh": -1.01, "parting_Al1–C28_Å": 5.0, "bonded": "Al to 4 Al and 1 Ru; C to 1 Al (×2); H to 1 Al; Al to a spectator's Cl"}}, "at_the_top": {"bonds_to_the_slab_Å": {"Al1–Al(s)": [2.46, 2.48], "Al1–Ru(s)": [3.01, 3.04], "C28–Al(s)": [2.03], "H32–Al(s)": [1.96]}, "own_bonds_Å": {"Al1–C2": 2.0, "C2–C5": 1.55, "C5–C7": 1.53, "C5–C11": 1.53, "Al1–C15": 2.03, "C15–C18": 1.55, "C18–C20": 1.53, "C18–C24": 1.53, "C28–C31": 1.53, "C31–H32": 1.15, "C31–C33": 1.53, "C31–C37": 1.53}, "bader_charge_e": -0.52, "bader_charges_e": {"Al1": 1.68, "C2": -0.73, "C5": 0.08, "C7": 0.01, "C11": 0.02, "C15": -0.77, "C18": 0.07, "C20": 0.02, "C24": 0.02, "C28": -0.64, "C31": 0.08, "C33": 0.02, "C37": 0.02}, "work_function_eV": {"the_layer_alone": 5.38, "with_it": 4.59}, "wavenumbers_cm-1": "63i 51 55 61 77 83 89 99 101 108 126 131 143 148 157 172 207 224 236 245 254 265 266 292 322 326 358 370 378 381 400 410 428 556 561 571 588 644 657 788 798 802 868 887 902 912 922 934 935 938 948 984 989 994 1031 1044 1048 1093 1128 1132 1141 1154 1158 1166 1167 1188 1242 1254 1269 1280 1300 1307 1339 1343 1344 1354 1360 1362 1369 1372 1401 1416 1418 1422 1425 1427 1438 1439 1445 1446 1448 1450 1451 2386 2716 2868 2872 2891 2897 2903 2907 2913 2932 2939 2940 2943 2956 2966 2972 2975 2988 2997 2998 3002 3003 3010 3010 3013 3017 3018", "to_the_nearest_spectators_Å": ["H30–Cl(l) 2.63", "H8–Cl(l) 2.88", "H21–Cl(l) 2.93"], "structure_Å": "Al1 0.00 0.00 1.45; C2 1.06 -1.25 2.60; H3 1.45 -2.17 2.11; H4 1.96 -0.71 2.94; C5 0.20 -1.70 3.80; H6 -0.15 -0.80 4.34; C7 -1.04 -2.48 3.35; H8 -0.74 -3.38 2.78; H9 -1.63 -2.84 4.21; H10 -1.71 -1.87 2.72; C11 1.05 -2.53 4.77; H12 0.46 -2.82 5.66; H13 1.92 -1.95 5.12; H14 1.42 -3.44 4.28; C15 -1.07 1.45 2.38; H16 -1.55 0.86 3.18; H17 -1.95 1.89 1.88; C18 -0.21 2.59 2.98; H19 0.61 2.85 2.26; C20 -1.01 3.87 3.21; H21 -1.47 4.24 2.28; H22 -1.84 3.69 3.92; H23 -0.38 4.68 3.61; C24 0.45 2.14 4.29; H25 1.08 2.95 4.70; H26 1.09 1.25 4.17; H27 -0.32 1.91 5.04; C28 3.46 1.41 2.10; H29 2.46 1.64 2.51; H30 3.77 0.45 2.53; C31 4.43 2.51 2.55; H32 5.11 2.83 1.67; C33 3.73 3.79 3.00; H34 4.44 4.62 3.15; H35 2.97 4.12 2.26; H36 3.20 3.61 3.94; C37 5.44 2.03 3.59; H38 4.91 1.74 4.51; H39 5.99 1.14 3.23; H40 6.17 2.82 3.84; Ru(s) -1.06 -1.01 -1.18; Ru(s) 1.04 1.00 -1.23; Al(s) -1.28 1.28 -0.22; Al(s) 1.26 -1.29 -0.25; Al(s) 3.22 1.09 0.10; Al(s) 5.29 3.15 -0.25; Cl(l) 5.31 -1.63 2.09; Cl(l) 1.13 -5.47 2.15; Cl(l) -4.36 4.06 1.82"}}, "notes": ["In RPBE the reactant lies above the free molecule at this structure, so barriers and rates from that state mean little there."], "run_times": ["a search for a fragment's layers with the learned potential PET-MAD (152 atoms): 3,905 s on 16 vCPUs (Intel Xeon).", "anneals by molecular dynamics, and relaxations with a learned potential, and not DFT (132 atoms): 100 s on one shared H100.", "relaxations with a learned potential, and not DFT (132 atoms): 1 s on one shared H100.", "rev-vdW-DF2 relaxation of a slab in our DFT code, 4 runs (132 atoms): 66 to 223 s each on 16 vCPUs (AMD EPYC, Intel Xeon).", "rev-vdW-DF2 single point on a slab in our DFT code, with a search for lower electronic states, 4 runs (132 to 172 atoms): 64 to 1,042 s each on 16 vCPUs (AMD EPYC, Intel Xeon).", "a search for a fragment's poses with the learned potential PET-MAD (166 atoms): 1,411 s on 16 vCPUs (AMD EPYC).", "a search for a step's saddles with the learned potential PET-MAD, 3 runs (166 to 172 atoms): 2,203 to 9,215 s each on 16 vCPUs (AMD EPYC, Intel Xeon).", "a search for a fragment's poses among spectators with the learned potential PET-MAD (172 atoms): 1,694 s on 16 vCPUs (AMD EPYC).", "rev-vdW-DF2 search for a saddle and its ends in our DFT code, with the learned potential PET-MAD choosing the steps, 2 runs (172 atoms): 749 to 5,678 s each on 16 vCPUs (AMD EPYC, Intel Xeon).", "r²SCAN+rVV10 single point on a slab in our DFT code, with a search for lower electronic states, 2 runs (132 to 172 atoms): 192 to 390 s each on 16 vCPUs (AMD EPYC, Intel Xeon).", "optB88-vdW single point on a slab in our DFT code, with a search for lower electronic states, 2 runs (132 to 172 atoms): 67 to 187 s each on 16 vCPUs (AMD EPYC, Intel Xeon).", "RPBE single point on a slab in our DFT code, with a search for lower electronic states, 2 runs (132 to 172 atoms): 69 to 157 s each on 16 vCPUs (AMD EPYC, Intel Xeon).", "rev-vdW-DF2 force constants of an adsorbate by finite differences in our DFT code, 7 runs (172 atoms): 1,022 to 1,578 s each on 16 vCPUs (AMD EPYC, Intel Xeon)."]}